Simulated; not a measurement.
{"formula": "NbRuSb", "space_group": "F-43m", "property": "point defect", "of": {"defect": "Ru vacancy"}, "method": {"name": "HSE06 supercell at one k-point, with the atoms held where r²SCAN left them after a search in PBEsol, and corrected for its size", "program": "VASP 6.6.1, with our DFT code for the band gap and the permittivities, and pydefect 0.10.1 for the correction", "known_error": "This sort of defect wasn't checked systematically, but donors' levels deeper than 0.1 eV were 0.3 eV from measured ones on average, and anion vacancies' 0.5 eV."}, "notes": ["Charges from +2 to −2 were calculated, in a supercell of 48 atoms whose images lie 10.7 Å apart. There, at one mean-value k-point, away from Γ, VASP relaxed eight defect structures with PBEsol, and then, with r²SCAN, the best at each charge that the defect held. A relaxation stops, often at its first step in the second functional, once it is predicted to gain under 4 meV more in the first or 8 meV in the second, and that gain is counted. One that runs out of steps may have up to 50 meV left. The size correction (after Kumagai and Oba) uses a static permittivity of 35.", "A shallow level's depth isn't the hybrid's own, since the model takes its mass and permittivity from the study in r²SCAN."], "caution": "The crystal's structure or ground state is in some doubt; see the notes after the results.", "structure": {"cell": {"a": 6.162}, "sites": [["Nb", "4a", 0, 0, 0], ["Ru", "4c", 0.25, 0.25, 0.25], ["Sb", "4b", 0.5, 0.5, 0.5]], "relaxed_in": "r²SCAN", "starting_structure": "a calculated one from the Materials Project"}, "values": {"host_band_gap_eV": 1.02, "stable_charges": [2, 1, 0], "transition_levels": [{"charges": "+2/+1", "above_valence_band_eV": 1.0, "below_conduction_band_eV": 0.01, "kind": "shallow donor"}, {"charges": "+1/0", "above_valence_band_eV": 1.02, "below_conduction_band_eV": 0.0, "kind": "shallow donor"}]}, "ground_state": {"method": "r²SCAN", "program": "our DFT code", "energy_above_hull_meV_per_atom": 0, "magnetic_order": "none"}, "notes_on_the_results": {"notes": ["VASP then ran HSE06 on three of the defect's structures and on the perfect cell, with the atoms held. Those are the states that were stable in r²SCAN or might become so, and the hybrid hasn't tested any other charge. The valence-band top is the perfect cell's highest level, moved by r²SCAN's step from its k-point to the true top, and the gap of 1.0 eV is HSE06's by our DFT code. These values leave out spin–orbit coupling, which narrows the ground state's gap by 0.02 eV.", "As the Fermi level rises through the gap, the defect's charge goes from +2 to +1, then 0. (+2/+1) is shallow: no deeper state of its electron was found, and a hydrogen-like model with a calculated band mass of 0.31 free-electron masses binds it by roughly 0.014 eV. (+1/0) is shallow: no deeper state of its electron was found, and a hydrogen-like model with a calculated band mass of 0.31 free-electron masses binds it by under 0.01 eV. No negative state was found to be stable in the gap.", "Counting from the valence-band top, the study from r²SCAN's energies, in the same gap, has (+2/+1) shallow, about 0.014 eV from the conduction-band bottom by a hydrogen-like model; (+1/0) shallow, under 0.01 eV from the conduction-band bottom by a hydrogen-like model.", "At a charge of +2, its 4 nearest Nb (at first 2.67 Å away) move about 0.05 Å inwards, and its 4 nearest Sb (at first 2.67 Å away) move about 0.1 Å inwards.", "This method can miss carriers that trap themselves on low-spin Co in its oxides, so it may miss one on Ru here, and a shallow level may in truth be deep. No search was made for a distortion that traps its electron on the host's atoms, and one so light is taken to stay free.", "The remaining notes are on the crystal's structure and ground state.", "Without spin–orbit coupling, a narrow gap in r²SCAN of a compound of Sb, Te, Hg or Tl can be too wide as well as too narrow."]}, "run_times": {"this_property": ["Our DFT code, r²SCAN single point (3 atoms, 6×6×6 k-mesh): 6 s on 4 vCPUs (AMD EPYC).", "Our DFT code, HSE06 single point with band energies (3 atoms, 6×6×6 k-mesh, bands at 3 k-points): 20 s on 16 vCPUs (AMD EPYC).", "Our DFT code, r²SCAN single point with band energies (3 atoms, 7×7×7 k-mesh, bands at 4 k-points): 5 s on 4 vCPUs (AMD EPYC).", "Our DFT code, r²SCAN DFPT Γ-point phonons, permittivity and Born charges with their ground state (3 atoms, 6×6×6 k-mesh, further k-points of its own for the field's response): 14 s on 4 vCPUs (AMD EPYC).", "pydefect, finite-size charge corrections, 11 runs: 2 to 3 s each on 4 vCPUs (Intel Xeon), summing to 24 s.", "Its runs, timed or not, include those on the perfect crystal, and the semilocal search for the defect's structures."]}}